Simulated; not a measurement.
{"series": "Core levels after adsorption of compounds of Mo on bare GaN(10-10)", "what_changes": "the ligands", "about": "These values are gathered from the members' own records, and the series may have further members that aren't given here. A pair of members is compared in the methods that have both. The methods disagree on it if two put it in opposite orders, each by more than any stated margin, and it's otherwise too close to tell if one is within that margin. Signs are counted likewise. A percentage is null where the mean size is within the margin. Agreement between methods doesn't show that they're right.", "quantities": [{"quantity": "Mo 3d5/2 binding energy from the clean face's vacuum level, in eV", "methods_and_checks": ["Plane-wave PAW DFT in VASP 6.6.1, as the difference of total energies with and without a core hole, corrected on a surface for the hole's periodic images. Each functional takes the same structure, which r²SCAN+rVV10 in our DFT code relaxed, mostly from a learned potential's proposal. Each element's binding energies are tied to one measured line, so the functionals' agreement on their size shows little, and it's their changes between members that test them. The runs have a frozen core, and on our test molecules r²SCAN's 2p shifts of Al, Si, P and S were on average 6 to 7% larger than all-electron PySCF's, by up to 0.6 eV, and some metals' were off by as large a share or more. A small shift whose initial- and final-state parts nearly cancel can be off by a larger one. A member with unlike atoms of an element gives the sort that its note names. Unless the quantity names an element, that atom can be of another element from one member to the next, as the one that binds comes first. Outside metals each face has its own zero, its vacuum level, so a change of binding energy between faces includes that of their potentials, and spectra wouldn't show it as it stands. Members can differ in their site and coverage, and their own records have the known errors."], "members": [{"member": "MoF6", "note": "3d5/2 of Mo in MoF6, bonded to 6 F, and to N of the surface; its own record has a doubt; its sort is unchecked against measurements. Its energy was slow to settle, probably as electrons drifted into a level that the hole pulls down, so every functional's value may include some or all of that transfer.", "r²SCAN": 237.97, "HSE06": 239.0, "PBEsol": 237.55}, {"member": "Mo(CO)6", "note": "", "r²SCAN": 233.96, "HSE06": 234.05, "PBEsol": 233.84}], "agreement": {"margin": 0.1, "all methods": {"on_each_member's_sign": {"agree": 2, "disagree": 0}, "on_each_pair's_order": {"agree": 1, "disagree": 0}}, "HSE06 against r²SCAN": {"on_each_member's_sign": {"agree": 2, "disagree": 0}, "on_each_pair's_order": {"agree": 1, "disagree": 0}, "mean_difference": 0.56, "mean_absolute_difference_as_percent_of_the_mean_size": 0.2, "mean_absolute_difference_in_changes_between_members_as_percent_of_their_mean_size": 23.4}, "PBEsol against r²SCAN": {"on_each_member's_sign": {"agree": 2, "disagree": 0}, "on_each_pair's_order": {"agree": 1, "disagree": 0}, "mean_difference": -0.27, "mean_absolute_difference_as_percent_of_the_mean_size": 0.1, "mean_absolute_difference_in_changes_between_members_as_percent_of_their_mean_size": 7.5}}}, {"quantity": "shift of the named atom's line from the free molecule's, in eV", "methods_and_checks": ["Plane-wave PAW DFT in VASP 6.6.1, as the difference of total energies with and without a core hole, corrected on a surface for the hole's periodic images. Each functional takes the same structure, which r²SCAN+rVV10 in our DFT code relaxed, mostly from a learned potential's proposal. Each element's binding energies are tied to one measured line, so the functionals' agreement on their size shows little, and it's their changes between members that test them. The runs have a frozen core, and on our test molecules r²SCAN's 2p shifts of Al, Si, P and S were on average 6 to 7% larger than all-electron PySCF's, by up to 0.6 eV, and some metals' were off by as large a share or more. A small shift whose initial- and final-state parts nearly cancel can be off by a larger one. A member with unlike atoms of an element gives the sort that its note names. Unless the quantity names an element, that atom can be of another element from one member to the next, as the one that binds comes first. Outside metals each face has its own zero, its vacuum level, so a change of binding energy between faces includes that of their potentials, and spectra wouldn't show it as it stands. Members can differ in their site and coverage, and their own records have the known errors."], "members": [{"member": "MoF6", "note": "3d5/2 of Mo in MoF6, bonded to 6 F, and to N of the surface; counted from free MoF6's Mo bonded to 6 F; its own record has a doubt; its sort is unchecked against measurements. Its energy was slow to settle, probably as electrons drifted into a level that the hole pulls down, so every functional's value may include some or all of that transfer.", "r²SCAN": -5.7, "HSE06": -5.83, "PBEsol": -5.36}, {"member": "Mo(CO)6", "note": "", "r²SCAN": -0.89, "HSE06": -0.79, "PBEsol": -0.96}], "agreement": {"margin": 0.1, "all methods": {"on_each_member's_sign": {"agree": 2, "disagree": 0}, "on_each_pair's_order": {"agree": 1, "disagree": 0}}, "HSE06 against r²SCAN": {"on_each_member's_sign": {"agree": 2, "disagree": 0}, "on_each_pair's_order": {"agree": 1, "disagree": 0}, "mean_difference": -0.015, "mean_absolute_difference_as_percent_of_the_mean_size": 3.5, "mean_absolute_difference_in_changes_between_members_as_percent_of_their_mean_size": 4.8}, "PBEsol against r²SCAN": {"on_each_member's_sign": {"agree": 2, "disagree": 0}, "on_each_pair's_order": {"agree": 1, "disagree": 0}, "mean_difference": 0.135, "mean_absolute_difference_as_percent_of_the_mean_size": 6.2, "mean_absolute_difference_in_changes_between_members_as_percent_of_their_mean_size": 8.5}}}, {"quantity": "shift from the substrate's own line, of a surface atom that the species has changed, in eV", "methods_and_checks": ["Plane-wave PAW DFT in VASP 6.6.1, as the difference of total energies with and without a core hole, corrected on a surface for the hole's periodic images. Each functional takes the same structure, which r²SCAN+rVV10 in our DFT code relaxed, mostly from a learned potential's proposal. Each element's binding energies are tied to one measured line, so the functionals' agreement on their size shows little, and it's their changes between members that test them. The runs have a frozen core, and on our test molecules r²SCAN's 2p shifts of Al, Si, P and S were on average 6 to 7% larger than all-electron PySCF's, by up to 0.6 eV, and some metals' were off by as large a share or more. A small shift whose initial- and final-state parts nearly cancel can be off by a larger one. A member with unlike atoms of an element gives the sort that its note names. Unless the quantity names an element, that atom can be of another element from one member to the next, as the one that binds comes first. Outside metals each face has its own zero, its vacuum level, so a change of binding energy between faces includes that of their potentials, and spectra wouldn't show it as it stands. Members can differ in their site and coverage, and their own records have the known errors."], "members": [{"member": "MoF6", "note": "2p3/2 of surface Ga bonded to 3 N, and to F of the species; its sort is unchecked against measurements", "r²SCAN": 0.46, "HSE06": 0.53, "PBEsol": 0.42}, {"member": "Mo(CO)6", "note": "2p3/2 of surface Ga bonded to 3 N, and to O of the species; its sort is unchecked against measurements", "r²SCAN": 0.43, "HSE06": 0.48, "PBEsol": 0.39}], "agreement": {"margin": 0.1, "all methods": {"on_each_member's_sign": {"agree": 2, "disagree": 0}, "on_each_pair's_order": {"agree": 0, "disagree": 0, "too_close_to_tell": 1}}, "HSE06 against r²SCAN": {"on_each_member's_sign": {"agree": 2, "disagree": 0}, "on_each_pair's_order": {"agree": 0, "disagree": 0, "too_close_to_tell": 1}, "mean_difference": 0.06, "mean_absolute_difference_as_percent_of_the_mean_size": 13.5, "mean_absolute_difference_in_changes_between_members_as_percent_of_their_mean_size": null}, "PBEsol against r²SCAN": {"on_each_member's_sign": {"agree": 2, "disagree": 0}, "on_each_pair's_order": {"agree": 0, "disagree": 0, "too_close_to_tell": 1}, "mean_difference": -0.04, "mean_absolute_difference_as_percent_of_the_mean_size": 9.0, "mean_absolute_difference_in_changes_between_members_as_percent_of_their_mean_size": null}}}]}